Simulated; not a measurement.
{"formula": "C16H28N10NiO10", "space_group": "P-1", "property": "relaxed structure and formation energy", "method": {"name": "r²SCAN+rVV10", "program": "dft", "known_error": "On molecular and organic crystals with hydrogen in our tests, none with a Hubbard U, it put 14 formation energies 0.1 eV per atom below their measured enthalpies, and made volumes 5% too small, on average. Its competing phases and elements may have used any of our builds. Put on one zero, their energies agreed within 0.13 meV per atom in nine of ten, but about one magnetic run in fifty ended in another state."}, "notes": ["The hull is built from a list of measured and predicted phases of these elements, in the same method. Most of those were relaxed by a learned potential and then loosely by DFT, which in a few left the potential's cell as it was.", "In our tests the cohesive energies of 22 transition metals missed by 0.4 eV per atom on average, and a compound carries its elements' errors in proportion.", "The formation energy leaves out zero-point energy, which matters with so much hydrogen.", "The cohesive energy is relative to free atoms, and not to free molecules.", "An organic compound can lie far above the hull and still keep, since its bonds change only over high barriers.", "The groups are judged by their atoms' distances, and leave out bonds to metals.", "A label such as C1 counts that element's sites, in the structure's order.", "The formation energy is relative to ferromagnetic fcc Ni, graphite, O₂ molecules, N₂ molecules and H₂ molecules.", "Our list of phases has no other structure of this formula, so none was compared.", "Without a U, the gap in r²SCAN+rVV10 of a compound with moments on an open d shell can be several times too narrow.", "r²SCAN+rVV10 can choose the wrong magnetic order, or give one to a crystal that really has none."], "caution": "Some of these results are doubtful; see the notes after them.", "values": {"formation_energy_eV_per_atom": -0.414, "energy_above_hull_meV_per_atom": 188, "cohesive_energy_eV_per_atom": 4.57, "band_gap_eV": 3.56, "gap_is_direct": false, "least_direct_gap_eV": 3.64, "density_g_per_cm3": 1.69, "volume_Å3_per_atom": 8.73, "magnetic_order": "ferromagnetic", "kind_of_order_is_decided_in_this_method": false, "net_moment_μB_per_formula_unit": 2.0, "covalent_groups_of_non_metals_per_formula_unit": {"C8H8N5O2": 2, "H2O": 6}, "dimensions_of_bonding": 0, "is_polar": false, "nearest_neighbours_Å": {"O–H": 0.97, "C–H": 1.08, "C–O": 1.25, "N–N": 1.31, "C–N": 1.33, "Ni–O": 2.06}, "neighbours": {"Ni": "4 O (2 at 2.06 and 2 at 2.07 Å) and 2 N at 2.08 Å [NiO₄N₂ octahedron]", "C1": "1 H at 1.08 Å and 2 N at 1.33 and 1.35 Å (N–C–N 111°)", "C2 and C8": "2 H at 1.09 Å (107 to 108° apart), 1 N at 1.44 to 1.46 Å and 1 C at 1.49 to 1.53 Å (N–C–C 110 to 115°)", "C3, C5 and C6": "1 H at 1.08 Å, 1 C at 1.37 to 1.38 Å and 1 N at 1.35 to 1.38 Å (C–C–N 105 to 109°)", "C4": "1 N at 1.36 Å and 2 C at 1.38 and 1.49 Å", "C7": "2 O at 1.25 and 1.26 Å (125° apart) and 1 C at 1.53 Å", "O1": "2 H at 0.97 and 0.98 Å (107° apart)", "O2 and O3": "2 H at 0.98 to 0.99 Å (106° apart) and 1 Ni at 2.06 to 2.07 Å", "O4 and O5": "1 C at 1.25 to 1.26 Å", "N1": "2 C at 1.33 and 1.38 Å (106° apart) and 1 Ni at 2.08 Å", "N2": "3 C (1 at 1.35, 1 at 1.37 and 1 at 1.46 Å)", "N3": "1 N at 1.31 Å and 1 C at 1.36 Å (N–N–C 110°)", "N4": "2 N at 1.31 and 1.34 Å (107° apart)", "N5": "1 N at 1.34 Å and 2 C at 1.35 and 1.44 Å", "H1, H2, H7, H8, H11, H12, H13 and H14": "1 C at 1.08 to 1.09 Å", "H3, H5 and H9": "1 O at 0.98 to 0.99 Å, facing 1 O at 1.64 to 1.74 Å (O–H···O 161 to 175°)", "H4": "1 O at 0.98 Å, facing 1 N at 1.80 Å (O–H···N 171°)", "H6 and H10": "1 O at 0.97 to 0.98 Å, facing 1 O at 1.75 to 1.83 Å (O–H···O 162 to 170°)"}, "lowest_mixture_of_other_formulas": [{"formula": "NH4CH2O2N", "space_group": "Ibam", "share_of_atoms": 0.761, "formation_energy_eV_per_atom": -0.731, "structure_is_from": "the Materials Project"}, {"formula": "C", "share_of_atoms": 0.169}, {"formula": "C3H6N6", "space_group": "P2_1/c", "share_of_atoms": 0.038, "formation_energy_eV_per_atom": -0.23}, {"formula": "NiO", "space_group": "Fm-3m", "share_of_atoms": 0.031, "formation_energy_eV_per_atom": -1.214, "structure_is_from": "the Materials Project"}], "energy_above_that_mixture_meV_per_atom": 188}, "structure": {"cell": {"a": 7.468, "b": 8.96, "c": 8.992, "alpha": 95.76, "beta": 106.85, "gamma": 95.74}, "sites": [["Ni", "1a", 0, 0, 0], ["C", "2i", 0.0701, 0.857, 0.3057], ["C", "2i", 0.139, 0.79, 0.5792], ["C", "2i", 0.2474, 0.0718, 0.3466], ["C", "2i", 0.2546, 0.6631, 0.5957], ["C", "2i", 0.2753, 0.0215, 0.489], ["C", "2i", 0.4, 0.6362, 0.7206], ["C", "2i", 0.4361, 0.3119, 0.8611], ["C", "2i", 0.4513, 0.6027, 0.2293], ["O", "2i", 0.014, 0.5447, 0.8226], ["O", "2i", 0.1148, 0.2241, 0.0615], ["O", "2i", 0.2425, 0.9566, 0.9452], ["O", "2i", 0.3101, 0.3746, 0.8994], ["O", "2i", 0.4784, 0.1837, 0.8914], ["N", "2i", 0.1188, 0.9684, 0.2327], ["N", "2i", 0.1619, 0.885, 0.4611], ["N", "2i", 0.2108, 0.5387, 0.4859], ["N", "2i", 0.3192, 0.4372, 0.536], ["N", "2i", 0.4351, 0.4962, 0.678], ["H", "2i", 0.0298, 0.243, 0.7478], ["H", "2i", -0.0101, 0.7435, 0.5464], ["H", "2i", 0.0467, 0.3019, 0.0991], ["H", "2i", 0.0539, 0.4875, 0.2893], ["H", "2i", 0.1843, 0.274, 0.9983], ["H", "2i", 0.1326, 0.5031, 0.8454], ["H", "2i", 0.1728, 0.862, 0.6915], ["H", "2i", 0.306, 0.1763, 0.3191], ["H", "2i", 0.3264, 0.9017, 0.0187], ["H", "2i", 0.3228, 0.0461, 0.9337], ["H", "2i", 0.3244, 0.5365, 0.147], ["H", "2i", 0.3631, 0.0678, 0.6058], ["H", "2i", 0.4088, 0.682, 0.3083], ["H", "2i", 0.475, 0.702, 0.8325]], "relaxed_in": "r²SCAN+rVV10", "before_relaxation": {"source": "a measured one from the Crystallography Open Database", "space_group": "P-1", "cell": {"a": 7.732, "b": 8.996, "c": 9.181, "alpha": 94.4, "beta": 107.22, "gamma": 95.01}, "sites": [["Ni", "1a", 0, 0, 0], ["C", "2i", 0.0721, 0.8653, 0.3085], ["C", "2i", 0.1446, 0.7948, 0.5773], ["C", "2i", 0.244, 0.0708, 0.3395], ["C", "2i", 0.2552, 0.6667, 0.595], ["C", "2i", 0.2757, 0.0205, 0.4797], ["C", "2i", 0.3909, 0.6339, 0.7186], ["C", "2i", 0.4272, 0.3069, 0.8594], ["C", "2i", 0.4644, 0.6052, 0.2268], ["O", "2i", 0.012, 0.5465, 0.8159], ["O", "2i", 0.0976, 0.2257, 0.0481], ["O", "2i", 0.242, 0.9623, 0.9534], ["O", "2i", 0.3009, 0.365, 0.8912], ["O", "2i", 0.4743, 0.183, 0.8934], ["N", "2i", 0.117, 0.9726, 0.2317], ["N", "2i", 0.1649, 0.8891, 0.4586], ["N", "2i", 0.216, 0.5474, 0.4868], ["N", "2i", 0.3194, 0.443, 0.5385], ["N", "2i", 0.4261, 0.4966, 0.68], ["H", "2i", 0.0135, 0.2173, 0.7363], ["H", "2i", 0.0172, 0.7556, 0.5529], ["H", "2i", 0.035, 0.279, 0.091], ["H", "2i", 0.05, 0.477, 0.279], ["H", "2i", 0.1011, 0.261, 0.9718], ["H", "2i", 0.116, 0.515, 0.837], ["H", "2i", 0.178, 0.8569, 0.6747], ["H", "2i", 0.299, 0.1596, 0.3194], ["H", "2i", 0.3048, 0.9204, 0.0207], ["H", "2i", 0.3334, 0.0475, 0.9345], ["H", "2i", 0.3524, 0.5475, 0.1572], ["H", "2i", 0.3575, 0.067, 0.571], ["H", "2i", 0.4178, 0.6735, 0.2965], ["H", "2i", 0.447, 0.6948, 0.8099]]}}, "measured": ["Measured at an unlisted temperature: a = 7.732 Å, b = 8.996 Å, c = 9.181 Å, α = 94.40°, β = 107.22° and γ = 95.01° (Yu et al., CrystEngComm, 2016; COD 7223922). The relaxed volume is 6.0% smaller. In the measured cell, the relaxed fractional coordinates put every atom but H within 0.16 Å of its measured place, and every H within 0.62 Å. A measured place of H is often rough, above all where it was found with X-rays, which hardly see H and put it too near the atom that it is bonded to."], "notes_on_the_results": {"notes": ["DFT reaches this structure both by itself and after a learned potential has taken the relaxation's first steps. No distortion of lower symmetry was looked for, except any that an order of spins or orbitals brings, so the crystal may be unstable against one.", "Its volume ends 6% smaller than in the measured structure from which it began. The calculation leaves out thermal and zero-point expansion.", "The strongest bonds, judged by their lengths, form separate NiC₁₆O₈N₁₀H₂₄ and H₂O groups, and the shortest contact between those is O–H at 1.64 Å. Between atoms other than H it is O–O at 2.62 Å.", "The magnetic order is undecided, since the lowest states are too close to rank with confidence. The spins lie 7.5 Å or more apart and hardly couple, so they would be paramagnetic at all but the lowest temperatures.", "The band gap runs from the top of the valence bands at the zone-boundary point k = (−0.5, 0.5, 0.5) in the majority spin to the bottom of the conduction bands at a point near k = (−0.05, 0.21, 0.06) in the other. The least direct gap within one spin lies at the zone-boundary point k = (0.5, 0, −0.5). Here k is in the reciprocal axes of the conventional cell."]}, "run_times": {"relaxation_and_ground_state": ["The learned potential PET-OMat, first guess at the structure, which DFT may not use (65 atoms): 30 s on 4 vCPUs (AMD EPYC).", "r²SCAN+rVV10 single point, 18 runs: from 6 s (65 atoms, 12 k-points, light settings) to 70 s (65 atoms, 90 k-points, spin-polarised) on 16 vCPUs, summing to 5.6 min.", "r²SCAN+rVV10 relaxation, 5 runs (spin-polarised): from 47 s (130 atoms, 45 k-points, 2 steps) to 2.7 min (65 atoms, 3×3×3 k-mesh, 15 steps) on 16 vCPUs, summing to 6.8 min.", "r²SCAN+rVV10 single point with band energies, 2 runs (65 atoms, 90 k-points, spin-polarised): 55 s (bands at 79 k-points) and 1.9 min (bands at 59 k-points) on 16 vCPUs.", "Together these used 4.1 vCPU-hours."]}}